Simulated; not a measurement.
{"material": "amorphous ZrSiO₄", "defect": "interstitial O", "method": "These results are calculated by density functional theory, in the hybrid HSE06 unless a key names another functional. The film is modelled by 6 periodic cells, with no surface, which were chosen from 8 for a low energy, a wide gap and few dangling bonds. First the learned potential PET-MAD-S 1.6 quenched them from the melt at about 70 K/ps, with springs to keep hot anions from pairing. r²SCAN then aged each by keeping whichever of over 100 local disturbances lowered it, and r²SCAN+rVV10 relaxed it to zero stress. Plain r²SCAN then relaxed its atoms once more. Each site is a random hollow of a cell. The film only relaxes about the defect, and isn't melted or annealed with it. The search can move the defect by a bond or more, and to another place at each charge. Our plane-wave PAW DFT code relaxed each charge at fixed volume and spin, first in r²SCAN (500 eV) from distorted starts and from the neighbouring charges' structures, and then in HSE06 (450 eV) from the best of those, at Γ. Spin–orbit coupling and zero-point motion are left out. Charged cells have Kumagai and Oba's correction, and vertical levels that of Gake et al., both in our own code, with the film's dielectric constants from perturbation theory in r²SCAN, at Γ in one to three of its cells.", "known_error": "In our tests, mostly on vacancies, H and main-group guests in oxides and nitrides, a site's thermodynamic level in HSE06 moved by 0.05 eV in VASP at the same structures (root mean square), by 0.2 in a cell four times as large, and by 0.2 with 60% more starts, which moved a mean of six sites by 0.1. Most hardly moved, and a few by 1 eV or more. Those starts moved HSE06's vertical levels by 0.4 eV, and formation energies in both HSE06 and r²SCAN by 0.2, apart from two sites in Si₃N₄. Where we compared them, HSE06's gaps of such cells lay from about 1.5 eV under measured ones (SiO₂ and AlN) to about 1 over (Nb₂O₅), so whether a level near an edge is in a real film's gap isn't settled.", "check_against_measurements": "In HSE06, eleven vertical levels in amorphous oxides were 0.9 eV from measured absorption, photoemission and detrapping energies (root mean square), which misses our bar of 0.6, though an absorption also has the attraction that these leave out. The error in a change was 1.2 eV, against 2.1 for predicting none. HSE06's thermodynamic levels in two silicate glasses failed against redox potentials in melts: under 80% of pairs were in order, and changes were worse than predicting none. A melt compensates each charge and these cells don't, and the errors follow the defect's charge, by about 1 eV for each unit.", "definitions": "A level is the Fermi level at which two relaxed charges are equal in energy, whatever barrier lies between them. A vertical level keeps the atoms of its first charge, and has no attraction between electron and hole. Each method's edges are its own highest filled and lowest empty levels of the same cell with nothing added. They can be tail states, and they and the film's own traps can lie on the miscoordinated atoms that a fast quench leaves. U is the level at which a charge gains an electron less that at which it loses one. It is given only at sites where every carrier is on or beside the defect, so its mean needn't be the difference of the mean levels. A carrier counts as spread if under about half of it lies in a sphere of 15 atoms' volume. So small a cell can't hold a shallow, hydrogen-like state. A state with no unpaired electron is spin-restricted. Each method has its own state of each charge, which is the lowest that it found, except that one with a spread carrier has to be 0.7 eV lower to count, and one with a carrier trapped elsewhere 0.5 eV. Charges that weren't tried can be lower, as the film itself can trap further carriers. A bond is any contact within 0.45 Å of the covalent radii's sum that no third atom bridges at over 80°. Formation energies have the Fermi level at the method's own valence edge, and exchange atoms with O₂ molecules. They leave out what the glass itself gained, where undoing the defect shows a gain. An atom's spin or share is that in its Voronoi cell.", "charges_tried": ["+1", "0", "−1", "−2"], "site": "4 of 6", "place_angstrom": [1.52, 1.31, 3.6], "the_host_cells_atoms_by_number_of_bonds_in_r2scan": {"O": {"2": 33, "3": 35, "4": 4}, "Si": {"4": 17, "5": 1}, "Zr": {"6": 12, "7": 6}}, "structure_before_relaxing_made_from_the_r2scan_host": {"lattice_angstrom": [[10.846, 0.21, 0.172], [0.213, 11.21, -0.001], [0.174, 0.002, 11.579]], "positions_angstrom": {"O1": [8.57, 2.97, 5.72], "O2": [5.64, 5.41, 5.76], "O3": [2.3, 5.78, 4.35], "O4": [2.47, 7.05, 11.01], "O5": [10.62, 5.9, 10.34], "O6": [0.46, 8.0, 5.78], "O7": [3.17, 10.49, 6.96], "O8": [10.67, 8.79, 9.89], "O9": [7.76, 0.84, 7.7], "O10": [6.37, 3.26, 7.26], "O11": [8.54, 9.72, 11.1], "O12": [6.51, 10.5, 3.13], "O13": [4.88, 1.15, 6.89], "O14": [5.99, 8.44, 1.15], "O15": [8.59, 6.03, 6.88], "O16": [7.96, 0.76, 4.34], "O17": [9.35, 3.87, 8.25], "O18": [7.89, 5.31, 4.38], "O19": [8.63, 9.18, 2.43], "O20": [5.11, 4.96, 3.17], "O21": [10.16, 7.31, 1.25], "O22": [7.58, 3.14, 3.2], "O23": [6.12, 10.3, 8.49], "O24": [3.49, 7.21, 6.15], "O25": [8.72, 9.7, 8.37], "O26": [3.63, 1.15, 0.22], "O27": [5.93, 10.76, 11.04], "O28": [5.2, 2.65, 4.39], "O29": [7.35, 4.81, 9.73], "O30": [5.32, 3.8, 11.09], "O31": [1.43, 4.14, 6.66], "O32": [4.11, 11.25, 4.72], "O33": [5.93, 7.72, 7.25], "O34": [2.47, 8.64, 8.59], "O35": [10.5, 1.64, 6.96], "O36": [5.76, 6.27, 11.53], "O37": [3.07, 11.15, 2.49], "O38": [9.95, 3.52, 11.6], "O39": [9.89, 1.64, 9.59], "O40": [2.86, 3.35, 3.25], "O41": [3.73, 10.82, 9.44], "O42": [1.37, 2.34, 8.55], "O43": [0.93, -0.23, 8.57], "O44": [7.2, 9.99, 6.17], "O45": [10.65, 5.83, 5.38], "O46": [9.45, 0.94, 0.59], "O47": [3.59, 8.78, 3.79], "O48": [9.92, 4.56, 2.79], "O49": [2.41, 6.13, 8.23], "O50": [8.32, 7.53, 9.67], "O51": [2.47, 1.77, 6.2], "O52": [6.78, 0.91, 1.2], "O53": [3.73, 3.32, 7.87], "O54": [5.7, 1.97, 9.26], "O55": [10.0, 10.4, 5.1], "O56": [10.48, 0.89, 3.0], "O57": [1.19, 0.58, 0.6], "O58": [5.08, 2.56, 1.94], "O59": [4.05, 6.93, 2.04], "O60": [4.88, 8.51, 9.91], "O61": [4.96, 5.71, 9.15], "O62": [3.18, 9.71, 0.42], "O63": [10.66, 6.79, 7.75], "O64": [10.86, 9.95, 1.33], "O65": [8.8, 7.97, 5.36], "O66": [7.84, 5.43, 1.69], "O67": [6.12, 7.45, 3.95], "O68": [1.23, 4.86, 1.47], "O69": [7.8, 2.2, 10.7], "O70": [1.63, 10.22, 4.55], "O71": [11.0, 8.53, 3.45], "O72": [11.0, 3.1, 4.73], "Si73": [10.66, 0.35, 1.49], "Si74": [2.9, 11.24, 0.87], "Si75": [9.88, 7.08, 6.23], "Si76": [3.12, 10.29, 3.84], "Si77": [0.23, 1.2, 8.3], "Si78": [0.4, 9.18, 4.62], "Si79": [2.58, 10.24, 8.44], "Si80": [9.07, 8.97, 9.78], "Si81": [10.16, 8.69, 2.05], "Si82": [5.18, 10.12, 9.76], "Si83": [7.49, 10.5, 7.68], "Si84": [3.55, 0.56, 6.19], "Si85": [9.39, 2.11, 11.12], "Si86": [8.33, 4.58, 2.99], "Si87": [2.26, 2.92, 7.33], "Si88": [5.08, 2.43, 7.86], "Si89": [4.44, 3.47, 3.1], "Si90": [5.85, 5.13, 10.37], "Zr91": [9.0, 5.82, 9.06], "Zr92": [6.68, 3.81, 5.23], "Zr93": [5.59, 1.87, 11.45], "Zr94": [1.73, 6.25, 6.35], "Zr95": [6.93, 6.95, 5.8], "Zr96": [4.05, 6.89, 4.14], "Zr97": [7.11, 10.05, 0.98], "Zr98": [1.15, 4.36, 3.39], "Zr99": [10.35, 5.33, 0.81], "Zr100": [8.01, 9.9, 4.4], "Zr101": [7.82, 2.53, 8.68], "Zr102": [4.26, 7.27, 8.21], "Zr103": [1.16, 7.15, 9.56], "Zr104": [3.88, 7.88, 0.24], "Zr105": [9.87, 1.35, 4.86], "Zr106": [10.11, 4.05, 6.37], "Zr107": [6.4, 1.32, 3.09], "Zr108": [6.13, 6.57, 1.91], "O109": [1.52, 1.31, 3.6]}}, "gap_in_hse06_ev": 5.34, "gap_in_r2scan_ev": 4.04, "levels": [{"charges": "+1/0", "above_valence_edge_in_hse06_ev": 1.21, "below_conduction_edge_in_hse06_ev": 4.13, "above_valence_edge_in_r2scan_ev": 0.28}, {"charges": "0/−1", "above_valence_edge_in_hse06_ev": 2.36, "below_conduction_edge_in_hse06_ev": 2.98, "above_valence_edge_in_r2scan_ev": 1.41}, {"charges": "−1/−2", "above_valence_edge_in_hse06_ev": 1.38, "below_conduction_edge_in_hse06_ev": 3.96, "above_valence_edge_in_r2scan_ev": 0.52}, {"charges": "0/−2", "above_valence_edge_in_hse06_ev": 1.87, "below_conduction_edge_in_hse06_ev": 3.47, "above_valence_edge_in_r2scan_ev": 0.96}], "vertical_levels": [{"from_charge": "+1", "to_charge": "0", "above_valence_edge_in_hse06_ev": 3.12, "below_conduction_edge_in_hse06_ev": 2.22}, {"from_charge": "−1", "to_charge": "−2", "above_valence_edge_in_hse06_ev": 4.09, "below_conduction_edge_in_hse06_ev": 1.25}], "u_by_charge_in_hse06_ev": {"0": 1.15, "−1": -0.98}, "states_in_hse06": [{"charge": "+1", "unpaired_electrons": 1, "carriers": "on or beside the defect", "lowest_of_the_charges_tried_at_fermi_levels": "below 1.21 eV", "formation_energy_in_hse06_ev": 0.08, "formation_energy_in_r2scan_ev": 0.79, "correction_included_in_hse06_ev": 0.24, "bonds_of_the_added_O": "O at 1.29, Si at 1.75 Å", "O_atoms_that_moved_over_1.2_angstrom_and_may_have_moved_the_defect": 1, "new_bonds_between_anions": ["O56–O109 at 1.29 Å"], "atoms_with_most_spin": [{"atom": "O56", "spin": 0.58, "from_the_added_atom_angstrom": 1.3, "bonds": "O at 1.29, Zr at 2.29 Å"}, {"atom": "O109", "spin": 0.39}], "unpaired_electrons_tried_in_either_method": [1, 3], "starts": {"HSE06": 2, "r²SCAN": 27}, "largest_force_ev_per_angstrom": 0.011, "relaxed_positions_of_atoms_that_moved_over_0.15_angstrom": {"O1": [8.47, 2.87, 6.06], "O2": [5.77, 5.34, 5.82], "O7": [2.96, 10.65, 7.0], "O15": [8.63, 6.19, 6.97], "O18": [8.19, 5.1, 4.67], "O21": [10.09, 7.12, 1.4], "O31": [1.29, 4.21, 6.67], "O35": [10.52, 1.24, 7.06], "O43": [0.96, -0.25, 8.89], "O45": [10.65, 6.02, 5.38], "O46": [9.53, 0.83, 0.41], "O51": [2.41, 1.9, 6.1], "O56": [10.55, 1.41, 3.13], "O57": [1.29, 0.32, 0.31], "O62": [3.38, 9.64, 0.46], "O64": [10.86, 9.6, 0.99], "O66": [7.78, 5.43, 1.97], "O72": [10.78, 3.17, 4.9], "Si73": [10.75, -0.03, 0.94], "Si75": [9.91, 7.25, 6.27], "Si86": [8.43, 4.53, 3.13], "Zr99": [10.5, 5.24, 0.82], "Zr105": [9.72, 1.41, 5.27], "Zr106": [9.89, 4.34, 6.3], "O109": [-0.28, -0.01, 2.49]}}, {"charge": "0", "unpaired_electrons": 0, "carriers": "on or beside the defect", "lowest_of_the_charges_tried_at_fermi_levels": "above 1.21 eV and below 1.87 eV", "formation_energy_in_hse06_ev": 1.29, "formation_energy_in_r2scan_ev": 1.07, "bonds_of_the_added_O": "Si at 1.62, Zr at 1.98 Å", "O_atoms_that_moved_over_1.2_angstrom_and_may_have_moved_the_defect": 2, "new_bonds_between_anions": ["O16–O56 at 1.45 Å"], "other_minima": [{"uncorrected_energy_over_this_in_hse06_ev": 0.18, "unpaired_electrons": 0}], "unpaired_electrons_tried_in_either_method": [0, 2], "starts": {"HSE06": 4, "r²SCAN": 39}, "largest_force_ev_per_angstrom": 0.026, "relaxed_positions_of_atoms_that_moved_over_0.15_angstrom": {"O1": [8.8, 2.91, 5.54], "O2": [5.79, 5.25, 5.83], "O9": [7.86, 0.74, 7.76], "O10": [6.5, 3.12, 7.23], "O15": [8.5, 6.24, 7.01], "O16": [7.36, 0.88, 4.87], "O35": [10.63, 1.74, 7.0], "O44": [7.24, 9.85, 6.23], "O47": [3.38, 8.82, 3.83], "O50": [8.35, 7.49, 9.84], "O56": [8.32, 0.81, 3.79], "O57": [1.2, 0.52, 0.45], "O70": [1.51, 10.34, 4.61], "O72": [11.22, 3.08, 4.72], "Zr92": [6.79, 3.71, 5.23], "Zr96": [3.92, 6.96, 4.06], "Zr105": [10.15, 1.37, 4.8], "Zr106": [10.25, 3.95, 6.39], "O109": [-0.17, 0.72, 2.77]}}, {"charge": "−1", "unpaired_electrons": 1, "carriers": "on or beside the defect", "formation_energy_in_hse06_ev": 3.65, "formation_energy_in_r2scan_ev": 2.47, "correction_included_in_hse06_ev": 0.05, "bonds_of_the_added_O": "Si at 1.62, Zr at 2.00 Å", "O_atoms_that_moved_over_1.2_angstrom_and_may_have_moved_the_defect": 2, "atoms_with_most_spin": [{"atom": "O16", "spin": 0.51, "from_the_added_atom_angstrom": 3.8, "bonds": "Zr at 2.16, Zr at 2.18, Zr at 2.21 Å"}, {"atom": "O56", "spin": 0.49, "from_the_added_atom_angstrom": 2.5, "bonds": "Zr at 2.07, Zr at 2.14, Zr at 2.24 Å"}], "other_minima": [{"uncorrected_energy_over_this_in_hse06_ev": 0.14, "unpaired_electrons": 1}], "unpaired_electrons_tried_in_either_method": [1], "starts": {"HSE06": 2, "r²SCAN": 29}, "largest_force_ev_per_angstrom": 0.024, "relaxed_positions_of_atoms_that_moved_over_0.15_angstrom": {"O2": [5.81, 5.31, 5.9], "O3": [2.14, 5.73, 4.29], "O9": [7.89, 0.76, 7.8], "O10": [6.49, 3.14, 7.26], "O15": [8.41, 6.43, 7.12], "O16": [7.62, 0.89, 4.85], "O19": [8.52, 9.02, 2.47], "O22": [7.82, 3.15, 3.22], "O24": [3.38, 7.11, 6.07], "O28": [5.35, 2.67, 4.32], "O30": [5.26, 3.73, 10.96], "O33": [5.73, 7.79, 7.11], "O35": [10.64, 1.82, 7.11], "O38": [9.91, 3.65, 11.67], "O39": [10.0, 1.8, 9.66], "O42": [1.55, 2.4, 8.66], "O45": [10.51, 5.79, 5.68], "O46": [9.53, 1.06, 0.62], "O48": [10.0, 4.75, 2.8], "O50": [8.35, 7.53, 9.95], "O53": [3.89, 3.29, 7.88], "O56": [8.51, 0.49, 3.11], "O57": [1.23, 0.42, 0.4], "O58": [5.25, 2.64, 1.88], "O63": [10.63, 6.92, 7.86], "O64": [10.72, 10.02, 1.44], "O67": [5.95, 7.37, 3.94], "O68": [1.32, 4.72, 1.37], "Si75": [9.77, 7.16, 6.35], "Si77": [0.36, 1.31, 8.41], "Si87": [2.4, 2.94, 7.39], "Zr92": [6.82, 3.76, 5.27], "Zr96": [3.9, 6.89, 4.05], "Zr98": [1.25, 4.21, 3.28], "Zr105": [9.73, 1.41, 4.51], "Zr106": [10.31, 3.83, 6.44], "Zr107": [6.56, 1.37, 3.01], "O109": [0.03, 0.9, 2.72]}}, {"charge": "−2", "unpaired_electrons": 0, "lowest_of_the_charges_tried_at_fermi_levels": "above 1.87 eV", "formation_energy_in_hse06_ev": 5.03, "formation_energy_in_r2scan_ev": 2.99, "correction_included_in_hse06_ev": 0.37, "bonds_of_the_added_O": "Zr at 2.09, Zr at 2.11, Zr at 2.12 Å", "O_atoms_that_moved_over_1.2_angstrom_and_may_have_moved_the_defect": 4, "other_minima": [{"uncorrected_energy_over_this_in_hse06_ev": 0.65, "unpaired_electrons": 0}], "unpaired_electrons_tried_in_either_method": [0], "starts": {"HSE06": 2, "r²SCAN": 18}, "largest_force_ev_per_angstrom": 0.024, "relaxed_positions_of_atoms_that_moved_over_0.15_angstrom": {"O1": [8.02, 5.12, 6.15], "O2": [5.48, 5.48, 5.52], "O6": [0.4, 8.15, 5.86], "O9": [7.74, 0.91, 7.85], "O11": [8.67, 9.83, 11.28], "O14": [6.12, 8.34, 1.2], "O15": [8.54, 7.17, 7.37], "O16": [8.04, 0.71, 4.19], "O17": [9.31, 4.01, 8.19], "O18": [7.5, 5.54, 3.73], "O20": [5.02, 4.9, 3.06], "O25": [8.69, 9.79, 8.61], "O33": [5.81, 7.64, 7.17], "O44": [7.36, 10.08, 6.26], "O45": [10.47, 5.98, 5.59], "O46": [9.57, 0.98, 0.51], "O47": [3.5, 8.69, 3.9], "O50": [8.37, 7.58, 10.04], "O62": [3.32, 9.62, 0.44], "O63": [10.8, 6.84, 7.84], "O65": [8.79, 7.99, 5.16], "O66": [7.93, 5.31, 1.3], "O72": [8.56, 2.79, 5.55], "Si75": [9.85, 7.36, 6.36], "Si80": [9.12, 9.02, 9.98], "Si86": [8.29, 4.57, 2.7], "Zr91": [8.99, 6.02, 9.06], "Zr92": [6.73, 3.97, 5.12], "Zr101": [7.78, 2.68, 8.67], "Zr104": [3.97, 7.76, 0.27], "Zr106": [9.89, 4.1, 6.25], "Zr108": [6.22, 6.51, 2.07], "O109": [0.12, 2.96, 4.52]}}]}